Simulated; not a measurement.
{"formula": "CaNiNpO6", "space_group": "C2/c", "property": "refractive index and optical absorption", "method": {"name": "r²SCAN+U by independent particles, moved to HSE06's gap, without excitons, local fields, phonons or spin–orbit coupling", "program": "dft", "known_error": "We have no test on magnets, and in our tests on 54 other crystals with direct gaps over 1.2 eV, it missed the refractive index measured below the gap by 3% on average."}, "notes": ["Spin–orbit coupling, which is left out, narrows the band gap by an estimated 0.21 eV, and may move the onsets by as much.", "The onsets share the error of HSE06's gap. In our tests on 44 magnetic insulators of 3d metals, HSE06 missed the measured gap, mostly an edge of absorption, by 0.7 eV on average, and was usually too wide.", "The remaining notes are on the crystal's structure and ground state.", "In our tests on oxides, the gap in r²SCAN with a U missed measured ones by 0.5 eV on average, and was about as often too wide as too narrow.", "With spin–orbit coupling a gap in r²SCAN+U is usually too narrow, so it needn't be nearer the real one than the gap without.", "r²SCAN+U can choose the wrong magnetic order, or give one to a crystal that really has none."], "caution": "Some of these results are doubtful; see the notes after them.", "values": {"refractive_index_at_long_wavelengths": 2.28, "electronic_permittivity": 5.19, "refractive_index_at_589_nm": 2.46, "refractive_index_at_589_nm_by_polarisation": {"at 12° from c": 2.21, "at 15° from a": 2.54, "at 3° from b": 2.62}, "birefringence_at_long_wavelengths": 0.326, "birefringence_at_589_nm": 0.409, "abbe_number": null, "onset_of_direct_absorption_at_1_per_μm_eV": 2.48, "onset_above_band_gap_eV": 0.08, "onset_of_direct_absorption_at_10_per_μm_eV": 2.96, "direct_absorption_at_589_nm_per_μm": 0, "efficiency_of_an_ideal_solar_cell_0.5_μm_thick_by_direct_absorption_percent": 12.5}, "structure": {"cell": {"a": 5.329, "b": 8.792, "c": 10.121, "beta": 91.89}, "sites": [["Ca", "4a", 0, 0, 0], ["Ni", "4e", 0, 0.325, 0.25], ["Np", "4e", 0, 0.6619, 0.25], ["O", "8f", 0.1337, 0.4856, 0.3575], ["O", "8f", 0.1696, 0.1765, 0.3523], ["O", "8f", 0.1702, 0.1865, 0.8617]], "relaxed_in": "r²SCAN+U (U = 2.4 eV on Ni)", "starting_structure": "a calculated one from the Alexandria database"}, "ground_state": {"method": "r²SCAN+U", "program": "dft", "energy_above_hull_meV_per_atom": 107, "magnetic_order": "antiferromagnetic"}, "notes_on_the_results": {"notes": ["Every transition is moved up by 1.41 eV, which makes the least direct gap 2.46 eV, as in HSE06. The band gap in HSE06 is 2.40 eV, and without phonons nothing is absorbed between the two.", "The transition across r²SCAN+U's least direct gap is forbidden or nearly so: its Kane energy 2|p|²/m is under 0.01 eV. No transition at that point up to 3.0 eV higher has a mean Kane energy of 1 eV.", "The polarisations' onsets lie close together: their spread, from where one reaches 1 per μm to where all do, is 0.04 eV.", "Up to 9 eV, the mean ε₂, smoothed by 0.1 eV, has 5 peaks, of which the lowest in energy and the most prominent are 2.0 at 3.1 eV, 4.0 at 3.9 eV, 5.0 at 4.6 eV and 5.5 at 6.5 eV.", "The mean index rises by 0.3008 from 656 to 486 nm, for an Abbe number of 4.9, which doesn't count, since the crystal absorbs at or near those wavelengths.", "Sunlight (AM1.5G) offers 7.5 mA/cm² above the band gap of 2.40 eV, of which a film 500 nm thick on a mirror, with no reflection at its front, absorbs 6.5 by direct transitions. With only the radiative loss of a perfect absorber with that gap, a film's efficiency would be 12.5%. That is as uncertain as the absorption near the edge.", "The shift exceeds the gap that it corrects, so the strength of the absorption near the edge is uncertain. Where that absorption is strong, the index is uncertain too, even at long wavelengths. In a magnet one shift for all transitions is crude, and those within an ion's own shell, which colour many such crystals, are missing. If p, d or f levels of Np form a band edge, spin–orbit coupling mixes them, which can brighten a weak or forbidden transition, though not one that parity forbids. r²SCAN+U misplaces the f levels of Np, so the transitions from or to them are unreliable.", "The remaining notes are on the crystal's structure and ground state.", "The crystal's relaxation began in space group P-31c with 18 atoms in the primitive cell, and didn't keep that symmetry.", "Against the structure on which the magnetic orders were first compared, the lowest one's relaxation strains the crystal by up to 3.4% and shifts atoms by up to 0.11 Å.", "The ground state's band edges weren't searched for again with spin–orbit coupling, so its gap with that may be too wide."]}, "run_times": {"this_property": ["HSE06 single point with band energies (36 atoms, 16 k-points, bands at 6 k-points, spin-polarised): 33 min on 16 vCPUs (Intel Xeon).", "r²SCAN+U single point with independent-particle optics, 2 runs (36 atoms, 96 k-points, spin-polarised): 2.9 min (1 k-point for the optics, 134 empty bands) and 50 min (192 empty bands, k·p interpolation between the k-points) on 16 vCPUs (Intel Xeon).", "Together these used 23 vCPU-hours."]}}